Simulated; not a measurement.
{"formula": "Na2CrPuS4", "space_group": "P2/m", "property": "magnetic ground state among collinear orders", "method": {"name": "r²SCAN", "program": "dft", "known_error": "On compounds of Ce, Yb and the actinides in our tests, it told rightly whether a magnet has a net moment or is an antiferromagnet in 29 of 41, and gave moments to 30 of 43 that have no magnetic order."}, "notes": ["The moments are spins alone, and a site's is that within a sphere whose radius is about 0.4 of its atom's shortest bond.", "A label such as S1 counts that element's sites, in the structure's order.", "The values with spin–orbit coupling rest on a further run, with no atom moved and the spins started along c. All the others leave it out. A small change in an actinide's spin doesn't show that the coupling matters little.", "A partly filled 5f shell has several states in r²SCAN, and a calculation can end in one that is up to 0.1 eV per atom above the lowest, with another gap and another ranking of the magnetic orders.", "The moments on plutonium are the spins alone, without the orbital moment, which opposes the spin and is usually as large or larger. The real moments on plutonium, and their order, may be quite different, or they may vanish. With five 5f electrons plutonium's real moment is about 1 μB at most, and with six it is zero, so a larger spin here doesn't mean a larger real moment.", "Plain r²SCAN's moments in the antiferromagnetic metals that we tested were about right where the measured ones are large, but 1 to 2 μB too high where those are about 2 μB or less. Plain r²SCAN also gives moments, small or large, to many metals that have no magnetic order.", "r²SCAN puts the filled 5f levels of plutonium too high and the empty ones too low, which can close a gap.", "The ground state's two gaps alone don't show whether spin–orbit coupling has inverted the bands."], "caution": "Some of these results are doubtful; see the notes after them.", "structure": {"cell": {"a": 6.523, "b": 3.822, "c": 7.017, "beta": 108.04}, "sites": [["Na", "1a", 0, 0, 0], ["Na", "1e", 0.5, 0.5, 0], ["Cr", "1f", 0, 0.5, 0.5], ["Pu", "1g", 0.5, 0, 0.5], ["S", "2m", 0.2121, 0, 0.7094], ["S", "2n", 0.2335, 0.5, 0.2705]], "relaxed_in": "r²SCAN", "starting_structure": "a calculated one from the Alexandria database"}, "values": {"magnetic_order": "antiferromagnetic", "kind_of_order_is_decided_in_this_method": true, "net_moment_μB_per_formula_unit": 0.0, "site_moments_μB": {"Cr": [3.03, -3.03], "Pu": [4.6, -4.6], "S1": [0.1, -0.1], "S2": [0.07, -0.07]}, "with_spin_orbit": {"sizes_of_spin_moments_μB": {"Cr": 3.1, "Pu": 4.36}}, "without_it_on_the_same_k_points": {"sizes_of_spin_moments_μB": {"Cr": 3.05, "Pu": 4.58}}, "list_of_orders": [{"order": "the ground state's order (spins opposed in none of the Cr–Pu pairs at 3.78 Å, none of the Cr–Cr pairs at 3.82 Å and all at 7.02 Å)", "energy_meV_per_magnetic_atom": -12.9}, {"order": "parallel spins", "energy_meV_per_magnetic_atom": 0}, {"order": "spins opposed in half of the Cr–Pu pairs at 3.78 Å, none of the Cr–Cr pairs at 3.82 Å and all at 7.02 Å", "energy_meV_per_magnetic_atom": 3.0}, {"order": "spins opposed in all of the Cr–Pu pairs at 3.78 Å, none of the Cr–Cr pairs at 3.82 Å and all at 7.02 Å", "energy_meV_per_magnetic_atom": 19.0}, {"order": "Cr opposed to Pu (spins opposed in all of the Cr–Pu pairs at 3.78 Å, none of the Cr–Cr pairs at 3.82 Å and none at 7.02 Å)", "energy_meV_per_magnetic_atom": 19.5}]}, "ground_state": {"method": "r²SCAN", "program": "dft", "energy_above_hull_meV_per_atom": 79}, "notes_on_the_results": {"notes": ["By their coarse meshes of k-points, the list's energies can be several meV off.", "Spins are parallel out to 6.60 Å, and opposed in all of the Cr–Cr pairs at 7.02 Å and in all of the Pu–Pu pairs at 7.02 Å. The spins form alternating (001) layers, 6.7 Å apart.", "This is the lowest state found from ten collinear starts. The list's distances and energies, per Cr or Pu atom, are from rougher runs with fewer k-points, on the structure relaxed from parallel spins. With the full k-points, this state lies 12.8 meV per Cr or Pu atom below parallel spins. Relaxing the crystal in its magnetic order failed or led to another order, so its structure is not its own minimum. The list leaves out further states, from +3.3 up.", "The ground state's bands, in r²SCAN, touch or overlap only slightly, and that functional can close a real gap."]}}